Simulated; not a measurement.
{"formula": "Sm3ReO7", "space_group": "Amm2", "property": "magnetic ground state among collinear orders", "method": {"name": "r²SCAN", "program": "our DFT code", "known_error": "On insulators without a U in our tests, it told rightly whether a magnet has a net moment or is an antiferromagnet in 124 of 135, missed measured ordered moments by 0.4 μB on average, and gave an order to 9 of 22 that really have none. Its competing phases and elements may have used one too. Put on one zero, their energies agreed within 0.13 meV per atom in nine of ten, but about one magnetic run in fifty ended in another state."}, "notes": ["The moments are spins alone, and a site's is that within a sphere whose radius is about 0.4 of its atom's shortest bond. That holds only a third to three quarters of a 4d or 5d ion's spin.", "A label such as O5 counts that element's sites, in the structure's order.", "Sm is calculated as trivalent, with its 4f electrons held in the core, so their moment and levels are left out. Its PAW file is pslibrary's, regenerated with an added f projector that was set by agreement with VASP.", "Sm's empty 4f level may really lie below the conduction band, and narrow the gap."], "caution": "Some of these results are doubtful; see the notes after them.", "structure": {"cell": {"a": 7.507, "b": 10.676, "c": 7.527}, "sites": [["Sm", "4c", 0.2469, 0, 0], ["Sm", "4d", 0, 0.2209, 0.3373], ["Sm", "4e", 0.5, 0.2257, 0.7416], ["Re", "4c", 0.2523, 0, 0.541], ["O", "2a", 0, 0, 0.4603], ["O", "2b", 0.5, 0, 0.6361], ["O", "4d", 0, 0.1341, 0.0625], ["O", "4e", 0.5, 0.1314, 0.0186], ["O", "8f", 0.2126, 0.1245, 0.7367], ["O", "8f", 0.2918, 0.1324, 0.377]], "relaxed_in": "r²SCAN", "starting_structure": "a calculated one from the Materials Project"}, "values": {"magnetic_order_without_4f_moments": "antiferromagnetic", "kind_of_order_is_decided_in_this_method": true, "net_moment_without_4f_moments_μB_per_formula_unit": 0.0, "site_moments_without_4f_moments_μB": {"Re": [0.8, -0.8], "O5": [0.03, -0.03], "O6": [0.05, -0.05]}, "list_of_orders_from_another_structure_or_filling": [{"order": "the ground state's order (spins opposed in all of the Re–Re pairs at 3.76 Å and none at 6.52 Å)", "energy_meV_per_magnetic_atom": -58}, {"order": "spins opposed in all of the Re–Re pairs at 3.76 Å and half at 6.52 Å", "energy_meV_per_magnetic_atom": -57}, {"order": "spins opposed in all of the Re–Re pairs at 3.76 Å and all at 6.52 Å", "energy_meV_per_magnetic_atom": -57}, {"order": "spins opposed in half of the Re–Re pairs at 3.76 Å and none at 6.52 Å", "energy_meV_per_magnetic_atom": -19.3}, {"order": "parallel spins", "energy_meV_per_magnetic_atom": 0}]}, "ground_state": {"method": "r²SCAN", "program": "our DFT code", "energy_above_hull_meV_per_atom": 29}, "notes_on_the_results": {"notes": ["By their coarse meshes of k-points, the list's energies can be several meV off.", "The runs in the list of orders had another structure, spin state or filling of the orbitals than the ground state, so their energies don't measure the coupling of its spins.", "The crystal's relaxation began in space group Cmcm with 22 atoms in the primitive cell, and didn't keep that symmetry.", "Spins are opposed in all of the Re–Re pairs at 3.72 Å and in all at 3.79 Å. The spins form alternating (100) layers, 3.8 Å apart. The pairs that O bridges at over 140° are Re–O–Re at 3.79 Å (144°), all opposed.", "This is the lowest state found from ten collinear starts. The list's distances and energies, per Re, are from rougher runs with fewer k-points, on the structure to which parallel spins first relaxed. With the two compared states relaxed and with the full k-points, this state lies 51 meV per Re below parallel spins. The list leaves out further states, from −18.2 up. In the list, the states at −19.3 and 0 are metals.", "Parallel spins gain 66 meV per Re by a distortion that changes the crystal's symmetry, to which an opposed order led, and the comparison allows for that.", "A further run with spin–orbit coupling gave no result, since in it the electrons did not reach self-consistency.", "Without a U, the gap in r²SCAN of a compound with moments on an open d shell can be several times too narrow.", "The ground state leaves out spin–orbit coupling, which is strong on Re, and can change or remove the moments, and with them the order and any gap."]}}